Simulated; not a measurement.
{"formula": "SrPtGeO6", "space_group": "P-31c", "property": "magnetic ground state among collinear orders", "method": {"name": "r²SCAN", "program": "dft", "known_error": "On insulators without a U in our tests, it told rightly whether a magnet has a net moment or is an antiferromagnet in 124 of 135, missed measured ordered moments by 0.4 μB on average, and gave an order to 9 of 22 that really have none. Its competing phases and elements may have used one too. Put on one zero, their energies agreed within 0.13 meV per atom in nine of ten, but about one magnetic run in fifty ended in another state."}, "notes": ["The moments are spins alone, and a site's is that within a sphere whose radius is about 0.4 of its atom's shortest bond.", "The values with spin–orbit coupling rest on a further run, with no atom moved and the spins started along c. All the others leave it out.", "With spin–orbit coupling a gap in r²SCAN is usually too narrow, so it needn't be nearer the real one than the gap without.", "The magnetic orders were compared without spin–orbit coupling, which is strong on Pt, and can change which is lowest."], "caution": "Some of these results are doubtful; see the notes after them.", "structure": {"cell": {"a": 5.089, "c": 10.868}, "sites": [["Sr", "2b", 0, 0, 0], ["Pt", "2c", "1/3", "2/3", 0.25], ["Ge", "2d", "2/3", "1/3", 0.25], ["O", "12i", 0.0082, 0.3753, 0.6532]], "relaxed_in": "r²SCAN", "starting_structure": "a calculated one from the Alexandria database"}, "values": {"magnetic_order": "antiferromagnetic", "kind_of_order_is_decided_in_this_method": true, "net_moment_μB_per_formula_unit": 0.0, "site_moments_μB": {"Pt": [0.51, -0.51], "O": [0.2, -0.2]}, "with_spin_orbit": {"sizes_of_spin_moments_μB": {"Pt": 0.47, "O": 0.18}}, "without_it_on_the_same_k_points": {"sizes_of_spin_moments_μB": {"Pt": 0.51, "O": 0.2}}, "list_of_orders": [{"order": "the ground state's order (spins opposed in none of the Pt–Pt pairs at 5.09 Å and all at 6.18 Å)", "energy_meV_per_magnetic_atom": -1.5}, {"order": "spins opposed in none of the Pt–Pt pairs at 5.09 Å and half at 6.18 Å", "energy_meV_per_magnetic_atom": -0.6}, {"order": "parallel spins", "energy_meV_per_magnetic_atom": 0}, {"order": "spins opposed in 2/3 of the Pt–Pt pairs at 5.09 Å and 2/3 at 6.18 Å", "energy_meV_per_magnetic_atom": 88}]}, "ground_state": {"method": "r²SCAN", "program": "dft", "energy_above_hull_meV_per_atom": 89}, "notes_on_the_results": {"notes": ["By their coarse meshes of k-points, the list's energies can be several meV off.", "Spins are parallel out to 5.09 Å, and opposed in all of the Pt–Pt pairs at 6.18 Å and in all at 8.00 Å. The spins form alternating (001) layers, 5.4 Å apart.", "This is the lowest state found from seven collinear starts. The list's distances and energies, per Pt, are from rougher runs with fewer k-points, on the structure relaxed from parallel spins. With the full k-points, and relaxed only where that promised a gain, this state lies 1.2 meV per Pt below parallel spins. Relaxing this order promised next to no gain, so its structure is the one to which the parallel start relaxed. The list leaves out further states, from +89 up.", "Without a U, the gap in r²SCAN of a compound with moments on an open d shell can be several times too narrow.", "By the formula's charges, its Pt has four 5d electrons, and in an octahedron spin–orbit coupling usually leaves such an ion with no moment (J = 0). So the real crystal may well have no moments on Pt, and no order of them. In our tests K₂OsBr₆ and Ba₂YIrO₆ kept their moments even with the coupling, though both are really non-magnetic (Warzanowski et al., doi:10.1103/PhysRevB.108.125120, 2023; and Hammerath et al., arXiv:1707.06027, 2017)."]}}